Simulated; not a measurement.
{"formula": "MgIn6Ga", "space_group": "P4/mmm", "property": "plasma frequency and Fermi velocity", "method": {"name": "r²SCAN", "program": "Our DFT code and BoltzTraP2 26.3.1", "known_error": "In our tests on 28 metals, its plasma frequencies missed the measured ones by 13% in the median and were mostly too high, most of all in the magnets Fe and FeSn, at 1.7 and 2.6 times the measured."}, "notes": ["BoltzTraP2 interpolated the bands from 671 irreducible k-points. The sums over the Fermi surface are at 300 K, without spin–orbit coupling. The plasma frequency is Drude's, unscreened. All electrons are taken to have one mean free path λ, which isn't calculated. Correlations that make electrons heavier are left out."], "structure": {"cell": {"a": 4.544, "c": 9.419}, "sites": [["Mg", "1a", 0, 0, 0], ["In", "1c", 0.5, 0.5, 0], ["In", "1d", 0.5, 0.5, 0.5], ["In", "4i", 0, 0.5, 0.2487], ["Ga", "1b", 0, 0, 0.5]], "relaxed_in": "r²SCAN", "starting_structure": "a calculated one from the Alexandria database"}, "values": {"plasma_frequency_eV": 7.86, "rms_fermi_velocity_1e5_m_per_s": 12.8, "resistivity_times_mean_free_path_1e-16_ohm_m2": 10.7, "lowest_plasma_frequency_eV": 7.63, "highest_plasma_frequency_eV": 7.97, "resistivity_times_mean_free_path_along_best_axis_1e-16_ohm_m2": 10.4, "resistivity_times_mean_free_path_along_worst_axis_1e-16_ohm_m2": 11.4}, "ground_state": {"method": "r²SCAN", "program": "our DFT code", "energy_above_hull_meV_per_atom": 65, "magnetic_order": "none"}, "repeats": [{"of": "a sum over the Fermi surface", "report": ["Fermi surface at 300 K, on the structure that our DFT code relaxed, by BoltzTraP2 on VASP's bands in r²SCAN without spin–orbit coupling.", "The plasma frequency is 7.98 eV in the ab plane and 7.64 along c, with a root mean square of 7.87. The root-mean-square velocity is 12.8 × 10⁵ m/s. On its own k-mesh and at 300 K, this sum has 0.35 states per eV and atom at the Fermi level.", "With one mean free path for all electrons, the resistivity times that path is 10.4 × 10⁻¹⁶ Ω m² in the ab plane and 11.4 along c, with a harmonic mean of 10.7.", "Each run chooses its own uniform k-mesh, which here has 8,000 points, so part of any difference from another run may be the mesh's."], "run_times": {"this_calculation": ["BoltzTraP2, band interpolation and Boltzmann transport, 4 runs (8 atoms, 8 bands): from 16 s (264 irreducible k-points) to 19 s (50 irreducible k-points) on 4 vCPUs (Intel Xeon), summing to 70 s."]}}], "notes_on_the_results": {"notes": ["The plasma frequency is 7.97 eV in the ab plane and 7.63 along c, with a root mean square of 7.86. On their own k-mesh, these sums have 0.35 states per eV and atom at the Fermi level.", "The resistivity times λ is 10.4 × 10⁻¹⁶ Ω m² in the ab plane and 11.4 along c, with a harmonic mean of 10.7."]}, "run_times": {"this_property": ["Our DFT code, r²SCAN single point with band energies, 2 runs (8 atoms, 216 k-points): 10 s (bands at 108 k-points) and 14 s (bands at 50 k-points) on 4 vCPUs (AMD EPYC).", "Our DFT code, r²SCAN single point with band energies, 5 runs (8 atoms, 216 k-points): from 10 s (bands at 264 k-points) to 14 s (bands at 671 k-points) on 16 vCPUs (AMD EPYC), summing to 56 s.", "BoltzTraP2, band interpolation and Boltzmann transport, 4 runs (8 atoms, 8 bands): from 16 s (50 irreducible k-points) to 19 s (264 irreducible k-points) on 4 vCPUs (Intel Xeon), summing to 68 s.", "Together these used 21 vCPU-minutes."]}}